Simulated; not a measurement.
{"formula": "BaSc2F8", "space_group": "C2", "property": "electronic permittivity and Born charges", "method": {"name": "HSE06 perturbation theory, with the ions held, on the structure from r²SCAN", "program": "dft", "known_error": "In our tests of HSE06 on 19 crystals without moments, the electronic permittivity was typically 2% from the measured one, and at worst 35% too low."}, "notes": ["The indices and the reflectance, at normal incidence, hold well below the gap and above the vibrations, and the polarisability is by Clausius and Mossotti's relation. A single permittivity is a mean over directions, and the single index and the reflectance follow from the mean electronic permittivity. The principal indices are listed lowest first, and the birefringence is their spread.", "Tensors have x along a and y in the plane of a and b, and a Born tensor is that of the atom at its site's listed position, with a row for each direction of the field. An element's sites are numbered in the structure's order.", "The structure's stability wasn't tested in HSE06.", "The remaining notes are on the crystal's structure and ground state.", "The gap of a halide in r²SCAN is typically 25 to 35% too narrow, by our tests."], "caution": "The crystal's structure or ground state is in some doubt; see the notes after the results.", "structure": {"cell": {"a": 14.132, "b": 4.801, "c": 4.908, "beta": 100.45}, "sites": [["Ba", "2a", 0, 0, 0], ["Sc", "4c", 0.1909, 0.6351, 0.7115], ["F", "4c", 0.0836, 0.4651, 0.8593], ["F", "4c", 0.0965, 0.8905, 0.5067], ["F", "4c", 0.2002, 0.3684, 0.4047], ["F", "4c", 0.2013, 0.9147, 0.0374]], "relaxed_in": "r²SCAN", "starting_structure": "a calculated one from the Alexandria database"}, "values": {"electronic_permittivity": 2.23, "refractive_index": 1.49, "principal_refractive_indices": [1.484, 1.489, 1.507], "birefringence": 0.023, "reflectance_below_the_gap": 0.039, "electronic_polarisability_Å3_per_formula_unit": 11.4, "electronic_permittivity_tensor": [[2.26, 0, -0.03], [0, 2.22, 0], [-0.03, 0, 2.22]], "born_charges_e": [{"site": "Ba", "mean": 2.69, "tensor": [[2.83, 0, 0.04], [0, 2.58, 0], [0.04, 0, 2.66]]}, {"site": "Sc", "mean": 3.58, "tensor": [[3.56, -0.19, -0.15], [-0.07, 3.6, 0.01], [-0.16, -0.15, 3.57]]}, {"site": "F1", "mean": -1.23, "tensor": [[-1.5, -0.38, 0.34], [-0.41, -1.33, 0.17], [0.36, 0.2, -0.87]]}, {"site": "F2", "mean": -1.22, "tensor": [[-1.19, 0.38, -0.32], [0.34, -1.05, 0.33], [-0.34, 0.36, -1.42]]}, {"site": "F3", "mean": -1.22, "tensor": [[-1.13, 0.45, 0.35], [0.44, -1.31, -0.52], [0.35, -0.52, -1.22]]}, {"site": "F4", "mean": -1.25, "tensor": [[-1.16, -0.17, -0.24], [-0.21, -1.21, -0.57], [-0.25, -0.56, -1.39]]}]}, "ground_state": {"method": "r²SCAN", "program": "dft", "energy_above_hull_meV_per_atom": 23, "magnetic_order": "none"}, "notes_on_the_results": {"notes": ["The remaining notes are on the crystal's structure and ground state.", "Another structure of this formula, one built by analogy with a form of BaY₂F₈, in space group C2/m, lies 7 meV per atom below the crystal."]}, "run_times": {"this_property": ["HSE06 single point (11 atoms, 15 k-points): 10 s on 16 vCPUs (Intel Xeon).", "HSE06 DFPT permittivity and Born charges with their ground state (11 atoms, 15 k-points, further k-points of its own for the field's response): 16 s on 16 vCPUs (AMD EPYC).", "Together these used 6.9 vCPU-minutes."]}}